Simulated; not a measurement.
{"formula": "Ti3PdZn2", "space_group": "P4mm", "property": "relaxed structure and formation energy", "method": {"name": "r²SCAN", "program": "dft", "known_error": "On alloys and other crystals with few anions or none in our tests, it missed measured formation enthalpies by 0.05 eV per atom and volumes by 1.5% on average. Its competing phases and elements may have used any of our builds. Put on one zero, their energies agreed within 0.13 meV per atom in nine of ten, but about one magnetic run in fifty ended in another state."}, "notes": ["A learned potential took the relaxation's first steps, and DFT finished it. No distortion of lower symmetry was looked for, except any that an order of spins or orbitals brings, so the crystal may be unstable against one.", "The hull is built from a list of measured and predicted phases of these elements, in the same method. Most of those were relaxed by a learned potential and then loosely by DFT, which in a few left the potential's cell as it was.", "In our tests the cohesive energies of 22 transition metals missed by 0.4 eV per atom on average, and a compound carries its elements' errors in proportion.", "The states at the Fermi level are averaged over about 0.1 eV.", "A label such as Ti1 counts that element's sites, in the structure's order.", "The formation energy is relative to ω-Ti (lower in r²SCAN than its usual form), fcc Pd (ferromagnetic in r²SCAN, unlike the real metal; the moments lower that metal by about 10 meV per Pd atom) and hcp Zn.", "Our list of phases has no other structure of this formula, so none was compared."], "caution": "Some of these results are doubtful; see the notes after them.", "structure": {"cell": {"a": 3.194, "c": 9.078}, "sites": [["Ti", "1a", 0, 0, 0], ["Ti", "1a", 0, 0, 0.339], ["Ti", "1b", 0.5, 0.5, 0.522], ["Pd", "1b", 0.5, 0.5, 0.8437], ["Zn", "1a", 0, 0, 0.6875], ["Zn", "1b", 0.5, 0.5, 0.1697]], "relaxed_in": "r²SCAN", "before_relaxation": {"source": "a calculated one from the Open Quantum Materials Database", "space_group": "P4mm", "cell": {"a": 3.211, "c": 9.085}, "sites": [["Ti", "1a", 0, 0, 0], ["Ti", "1a", 0, 0, 0.3385], ["Ti", "1b", 0.5, 0.5, 0.5176], ["Pd", "1b", 0.5, 0.5, 0.8444], ["Zn", "1a", 0, 0, 0.6849], ["Zn", "1b", 0.5, 0.5, 0.1692]]}}, "values": {"formation_energy_eV_per_atom": -0.352, "energy_above_hull_meV_per_atom": 24, "cohesive_energy_eV_per_atom": 3.87, "band_gap_eV": 0.0, "states_at_fermi_level_per_eV_per_atom": 0.52, "unenhanced_sommerfeld_coefficient_mJ_per_K2_per_mol_of_atoms": 1.22, "density_g_per_cm3": 6.83, "volume_Å3_per_atom": 15.43, "magnetic_order": "ferromagnetic", "kind_of_order_is_decided_in_this_method": false, "net_moment_μB_per_formula_unit": 0.23, "dimensions_of_bonding": 3, "is_polar": true, "nearest_neighbours_Å": {"Pd–Zn": 2.67, "Ti–Pd": 2.67, "Ti–Zn": 2.71}, "neighbours": {"Ti1": "4 Pd at 2.67 Å, 5 Zn (4 at 2.73 and 1 at 2.84 Å) and 5 Ti (1 at 3.08 and 4 at 3.19 Å)", "Ti2": "5 Zn (4 at 2.73 and 1 at 3.16 Å) and 9 Ti (4 at 2.80, 1 at 3.08 and 4 at 3.19 Å)", "Ti3": "5 Zn (4 at 2.71 and 1 at 3.20 Å), 8 Ti (4 at 2.80 and 4 at 3.19 Å) and 1 Pd at 2.92 Å", "Pd": "5 Zn (4 at 2.67 and 1 at 2.96 Å) and 5 Ti (4 at 2.67 and 1 at 2.92 Å)", "Zn1": "4 Pd at 2.67 Å and 6 Ti (4 at 2.71, 1 at 2.84 and 1 at 3.16 Å)", "Zn2": "9 Ti (8 at 2.73 and 1 at 3.20 Å), 1 Pd at 2.96 Å and 4 Zn at 3.19 Å"}, "shortest_distances_of_other_pairs_Å": {"Pd–Pd": 3.19}, "lowest_mixture_of_other_formulas": [{"formula": "TiZn", "space_group": "P4/mmm", "share_of_atoms": 0.5, "formation_energy_eV_per_atom": -0.263, "structure_is_by_analogy": true}, {"formula": "Ti2Pd", "space_group": "I4/mmm", "share_of_atoms": 0.25, "formation_energy_eV_per_atom": -0.453, "structure_is_from": "the Materials Project"}, {"formula": "TiPdZn", "space_group": "P6_3/mmc", "share_of_atoms": 0.25, "formation_energy_eV_per_atom": -0.524, "structure_is_by_analogy": true}], "energy_above_that_mixture_meV_per_atom": 24}, "notes_on_the_results": {"notes": ["The relaxed crystal is itself among the listed phases, one from OQMD.", "The magnetic order is undecided, since the lowest states are too close to rank with confidence. DFT often gives a metal weak moments that the real one lacks, so this one's may not be real."]}, "run_times": {"relaxation_and_ground_state": ["The learned potential PET-MAD, first guess at the structure, which DFT may not use (6 atoms): 16 s on 4 vCPUs (AMD EPYC).", "r²SCAN single point, 11 runs: from 10 s (6 atoms, 384 k-points, light settings) to 75 s (12 atoms, 200 k-points, spin-polarised, light settings) on 4 vCPUs (AMD EPYC), summing to 6.2 min.", "r²SCAN single point (12 atoms, 484 k-points, spin-polarised): 17 s on 16 vCPUs (AMD EPYC).", "r²SCAN relaxation (6 atoms, 384 k-points, spin-polarised, 6 steps): 17 s on 16 vCPUs (AMD EPYC).", "r²SCAN single point with band energies (6 atoms, 968 k-points, bands at 234 k-points, spin-polarised): 16 s on 16 vCPUs (AMD EPYC).", "Together these used 39 vCPU-minutes."]}}